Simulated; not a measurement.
{"formula": "Rb3AcPu2O9", "space_group": "P-3m1", "property": "magnetic ground state among collinear orders", "method": {"name": "r²SCAN", "program": "dft", "known_error": "On compounds of Ce, Yb and the actinides in our tests, it told rightly whether a magnet has a net moment or is an antiferromagnet in 29 of 41, and gave moments to 30 of 43 that have no magnetic order."}, "notes": ["The moments are spins alone, and a site's is that within a sphere whose radius is about 0.4 of its atom's shortest bond.", "A label such as O2 counts that element's sites, in the structure's order.", "The values with spin–orbit coupling rest on a further run, with no atom moved and the spins started along c. All the others leave it out. A small change in an actinide's spin doesn't show that the coupling matters little.", "A partly filled 5f shell has several states in r²SCAN, and a calculation can end in one that is up to 0.1 eV per atom above the lowest, with another gap and another ranking of the magnetic orders.", "The moments on plutonium are the spins alone, without the orbital moment, which opposes the spin and is usually as large or larger. The real moments on plutonium, and their order, may be quite different, or they may vanish.", "The fillings of the 5f orbitals in these states weren't compared, so some of the difference between them may not be a coupling of the spins.", "r²SCAN puts the filled 5f levels of plutonium too high and the empty ones too low, so the real gap may be much wider than r²SCAN's, as it was by 1.5 to 2 eV in our tests of three dioxides.", "With spin–orbit coupling a gap in r²SCAN is usually too narrow, so it needn't be nearer the real one than the gap without."], "caution": "Some of these results are doubtful; see the notes after them.", "structure": {"cell": {"a": 6.231, "c": 7.667}, "sites": [["Rb", "1a", 0, 0, 0], ["Rb", "2d", "1/3", "2/3", 0.3303], ["Ac", "1b", 0, 0, 0.5], ["Pu", "2d", "1/3", "2/3", 0.845], ["O", "3e", 0.5, 0, 0], ["O", "6i", 0.1821, 0.8179, 0.6926]], "relaxed_in": "r²SCAN", "starting_structure": "a calculated one from the Alexandria database"}, "values": {"magnetic_order": "antiferromagnetic", "kind_of_order_is_decided_in_this_method": true, "net_moment_μB_per_formula_unit": 0.0, "site_moments_μB": {"Pu": [2.06, -2.06], "O2": [0.08, -0.08]}, "with_spin_orbit": {"sizes_of_spin_moments_μB": {"Pu": 1.87}}, "without_it_on_the_same_k_points": {"sizes_of_spin_moments_μB": {"Pu": 2.06}}, "list_of_orders_from_another_structure_or_filling": [{"order": "the ground state's order (spins opposed in all of the Pu–Pu pairs at 4.31 Å and all at 6.39 Å)", "energy_meV_per_magnetic_atom": -25}, {"order": "spins opposed in 1/3 of the Pu–Pu pairs at 4.31 Å and none at 6.39 Å", "energy_meV_per_magnetic_atom": -8.0}, {"order": "spins opposed in 1/3 of the Pu–Pu pairs at 4.31 Å and all at 6.39 Å", "energy_meV_per_magnetic_atom": -5.7}, {"order": "spins opposed in none of the Pu–Pu pairs at 4.31 Å and all at 6.39 Å", "energy_meV_per_magnetic_atom": -1.8}, {"order": "parallel spins", "energy_meV_per_magnetic_atom": 0}]}, "ground_state": {"method": "r²SCAN", "program": "dft", "energy_above_hull_meV_per_atom": 56}, "notes_on_the_results": {"notes": ["By their coarse meshes of k-points, the list's energies can be several meV off.", "The runs in the list of orders had another structure, spin state or filling of the orbitals than the ground state, so their energies don't measure the coupling of its spins.", "Spins are opposed in all of the Pu–Pu pairs at 4.31 Å and in none at 6.23 Å. The spins form alternating (001) layers, 2.4 to 5.3 Å apart. The pairs that O bridges at over 140° are Pu–O–Pu at 4.31 Å (180°), all opposed.", "This is the lowest state found from 20 collinear starts. The list's distances and energies, per Pu, are from rougher runs with fewer k-points, on one structure close to the final one. With the two compared states relaxed and with the full k-points, this state lies 25 meV per Pu below parallel spins. The list leaves out further states, from +112 up.", "Parallel spins gain 89 meV per Pu on leaving the crystal's symmetry, under which the electrons share a degenerate level's orbitals equally. That comes from filling some of those orbitals rather than others, together with the distortion, and mostly from the filling if the atoms hardly move. The comparison of the orders allows for it.", "Spin–orbit coupling, which the search of orders leaves out, splits an f shell's levels by itself, so the real crystal may gain nothing by distorting.", "A distortion to a lower symmetry strains the crystal by up to 0.4% and shifts atoms by up to 0.01 Å, which is averaged out in the structure that is given."]}}